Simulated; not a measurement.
{"formula": "ZrTi2N", "space_group": "Cmmm", "property": "relaxed structure and formation energy", "method": {"name": "r²SCAN", "program": "dft", "known_error": "On compounds other than oxides and halides in our tests, it missed measured formation enthalpies by 0.06 eV per atom and volumes by 1.6% on average. Its competing phases and elements may have used one too. Put on one zero, their energies agreed within 0.13 meV per atom in nine of ten, but about one magnetic run in fifty ended in another state."}, "notes": ["A learned potential took the relaxation's first steps, and DFT finished it. No distortion of lower symmetry was looked for, except any that an order of spins or orbitals brings, so the crystal may be unstable against one.", "The hull is built from a list of measured and predicted phases of these elements, in the same method. Most of those were relaxed by a learned potential and then loosely by DFT, which in a few left the potential's cell as it was.", "In our tests the cohesive energies of 22 transition metals missed by 0.4 eV per atom on average, and a compound carries its elements' errors in proportion.", "The states at the Fermi level are averaged over about 0.1 eV.", "The formation energy is relative to ω-Zr (lower in r²SCAN than its usual form), ω-Ti (lower in r²SCAN than its usual form) and N₂ molecules.", "Our list of phases has no other structure of this formula, so none was compared."], "structure": {"cell": {"a": 4.665, "b": 8.489, "c": 3.058}, "sites": [["Zr", "2a", 0, 0, 0], ["Ti", "4j", 0, 0.3394, 0.5], ["N", "2b", 0.5, 0, 0]], "relaxed_in": "r²SCAN", "before_relaxation": {"source": "a calculated one, made by putting other elements into a structure from the Materials Project or the Crystallography Open Database and relaxing it with the learned potential PET-OMat", "space_group": "Cmmm", "cell": {"a": 4.645, "b": 8.503, "c": 3.078}, "sites": [["Zr", "2a", 0, 0, 0], ["Ti", "4j", 0, 0.3386, 0.5], ["N", "2b", 0.5, 0, 0]]}}, "values": {"formation_energy_eV_per_atom": -1.107, "energy_above_hull_meV_per_atom": 0, "cohesive_energy_eV_per_atom": 6.07, "band_gap_eV": 0.0, "states_at_fermi_level_per_eV_per_atom": 0.37, "unenhanced_sommerfeld_coefficient_mJ_per_K2_per_mol_of_atoms": 0.87, "density_g_per_cm3": 5.51, "volume_Å3_per_atom": 15.14, "magnetic_order": "none", "dimensions_of_bonding": 3, "is_polar": false, "nearest_neighbours_Å": {"Ti–N": 2.05, "Zr–N": 2.33}, "neighbours": {"Zr": "2 N at 2.33 Å (180° apart), 2 Zr at 3.06 Å and 12 Ti (8 at 3.10 and 4 at 3.26 Å)", "Ti": "2 N at 2.05 Å (97° apart), 5 Ti (1 at 2.73, 2 at 2.78 and 2 at 3.06 Å) and 6 Zr (4 at 3.10 and 2 at 3.26 Å)", "N": "4 Ti at 2.05 Å and 2 Zr at 2.33 Å [NTi₄Zr₂ octahedron, angles 83 to 97°]"}, "lowest_mixture_of_other_formulas": [{"formula": "Zr7Ti11N6", "space_group": "P1", "share_of_atoms": 0.6, "formation_energy_eV_per_atom": -1.093, "structure_is_from": "our own calculations"}, {"formula": "Zr6Ti12N5", "space_group": "P-1", "share_of_atoms": 0.287, "formation_energy_eV_per_atom": -0.953, "structure_is_from": "our own calculations"}, {"formula": "Ti2N", "space_group": "P4_2/mnm", "share_of_atoms": 0.113, "formation_energy_eV_per_atom": -1.458, "structure_is_from": "the Materials Project"}], "energy_above_that_mixture_meV_per_atom": -13}, "notes_on_the_results": {"notes": ["The relaxed crystal is itself among the listed phases, one from Alexandria.", "No lower state came from starting with parallel spins."]}, "run_times": {"relaxation_and_ground_state": ["r²SCAN single point, 4 runs (4 atoms): from 8 s (540 k-points, light settings) to 21 s (540 k-points, spin-polarised, light settings) on 4 vCPUs, summing to 49 s.", "r²SCAN relaxation, 2 runs (4 atoms): 11 s (648 k-points, 6 steps) and 28 s (3,672 k-points, 5 steps) on 4 vCPUs.", "r²SCAN single point with band energies (4 atoms, 800 k-points, bands at 543 k-points): 11 s on 4 vCPUs (Intel Xeon 6975P-C).", "Together these used 6.6 vCPU-minutes."]}}